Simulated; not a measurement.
{"formula": "Ba3GeS5", "space_group": "Pnma", "property": "orbital make-up of the electronic states", "method": {"name": "r²SCAN+rVV10, with Löwdin's projections of the states", "program": "our DFT code", "known_error": "In our tests on 61 crystals, our DFT code and VASP agreed within 0.05 eV on a centre and 1 point on a share nine times in ten, but another choice of orbitals often changes a share by 10 to 60% of itself, and typically moves a centre by 0.1 eV, or by 0.3 for an early metal's d and 0.7 for a metal's p."}, "notes": ["Our DFT code projects the states on free atoms' orbitals, made orthogonal by Löwdin's method, and our own script averages over energy, so counts and shares are approximate.", "A shell's centre is the mean energy of the middle 80% of its filled states, over all its element's atoms, and its marks are the means around their 10% and 90% points. Its count includes its share of the bonds, so a formally empty shell has one too.", "Energies are from the valence-band top, and states are counted down to −17 eV. A shell may have gaps between its marks, so its centre is a mean and needn't be a level. Weight in a distant band can pull a mark far out, and the centre too.", "The shares of the highest filled and the lowest empty state are means over any states that are degenerate with them. Those within 0.3 eV can differ, since a flatter band nearby can outweigh that state.", "The rest of the states lies in shells that aren't named, such as most elements' outer s, or in no orbital, as between the atoms. Most metals' empty p shells aren't projected on, so their neighbours' counts and shares take in part of that weight.", "The empty d shell of Ba is projected on for the shares, and not for the counts.", "The d shell of Ba is wide enough to take in part of the neighbours' states, so its weight in the filled states can be too high.", "These states are calculated without spin–orbit coupling, which would split Ba 5p.", "The remaining notes are on the crystal's structure and ground state.", "The gap in r²SCAN+rVV10 is typically 20 to 30% too narrow, by our tests."], "structure": {"cell": {"a": 12.001, "b": 9.564, "c": 8.599}, "sites": [["Ba", "4c", 0.0203, 0.25, 0.1128], ["Ba", "8d", 0.182, 0.0179, 0.5761], ["Ge", "4c", 0.4008, 0.25, 0.8054], ["S", "4c", 0.2188, 0.25, 0.8493], ["S", "4c", 0.2657, 0.25, 0.3182], ["S", "4c", 0.4988, 0.25, 0.0201], ["S", "8d", 0.0557, 0.5593, 0.1801]], "relaxed_in": "r²SCAN+rVV10", "starting_structure": "a measured one from the Crystallography Open Database"}, "values": {"filled_shells": {"Ba 5p": {"electrons_per_atom": 6.0, "centre_eV": -12.21, "lower_mark_eV": -12.9, "upper_mark_eV": -11.4}, "Ge 4s": {"electrons_per_atom": 1.1, "centre_eV": -10.64, "lower_mark_eV": -14.5, "upper_mark_eV": -7.1}, "Ge 4p": {"electrons_per_atom": 2.3, "centre_eV": null, "lower_mark_eV": null, "upper_mark_eV": -3.7}, "S 3p": {"electrons_per_atom": 5.1, "centre_eV": -1.91, "lower_mark_eV": -4.6, "upper_mark_eV": -0.4}}, "shares_within_0.3_eV_of_the_valence_band_top_percent": {"S 3p": 88, "Ba 5d": 7, "Ge 4p": 1, "the rest": 4}, "shares_within_0.3_eV_of_the_conduction_band_bottom_percent": {"S 3p": 30, "Ba 5d": 29, "Ge 4s": 29, "Ge 4p": 1, "the rest": 12}, "shares_of_the_highest_filled_state_percent": {"S 3p": 90, "Ba 5d": 6, "Ge 4p": 1, "the rest": 3}, "shares_of_the_lowest_empty_state_percent": {"Ba 5d": 31, "Ge 4s": 29, "S 3p": 28, "the rest": 12}}, "ground_state": {"method": "r²SCAN+rVV10", "program": "our DFT code", "energy_above_hull_meV_per_atom": 0, "magnetic_order": "none"}, "notes_on_the_results": {"notes": ["Part of Ge 4p lies far down, among the s bands, which pull its lower mark down to −13.1 eV, and can pull its centre too, which comes out at −6.90 eV, so neither is given as a value.", "The highest energy at which Ba 5p holds most of the states is −11.17 eV, and the next band begins 0.80 eV above that."]}, "run_times": {"this_property": ["Our DFT code, r²SCAN+rVV10 single point with density of states, 2 runs (36 atoms, 3×3×3 k-mesh, 210-point k-mesh for the density of states): 96 s to 1.7 min each on 16 vCPUs (AMD EPYC).", "Of these, the runs added for the analysis of the shells (methods run: r²SCAN+rVV10) used 27 vCPU-minutes.", "Of these, the runs added for the analysis of the band edges (methods run: r²SCAN+rVV10) used 26 vCPU-minutes.", "A calculation may also rest on runs that weren't added for it."]}}